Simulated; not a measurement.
{"formula": "InP", "space_group": "P6_3mc", "property": "point defect", "of": {"defect": "Sn on In's site"}, "method": {"name": "r²SCAN+rVV10 supercell at one k-point, searched from several starting structures in PBEsol, corrected for its size, and set against HSE06's band edges", "program": "VASP 6.6.1, with our DFT code for the band edges and the permittivity, and pydefect 0.10.1 for the correction", "known_error": "Twenty donors' levels were 0.15 eV from measured ones on average, but the seven deeper than 0.1 eV were 0.4 off and the worst 1.4; formation energies were 0.5 eV off for Schottky and Frenkel pairs, nearly all in halides, and a like calculation of neutral oxygen vacancies was 0.8 eV off."}, "notes": ["Charges from +1 to −1 were calculated, in a supercell of 48 atoms whose images lie 10.8 Å apart. There, at one mean-value k-point, away from Γ, VASP relaxed nine defect structures with PBEsol, and then, with r²SCAN+rVV10, the best at each charge that the defect held. A relaxation stops, often at its first step in the second functional, once it is predicted to gain under 4 meV more in the first or 8 meV in the second, and that gain is counted. One that runs out of steps may have up to 50 meV left. The size correction (after Kumagai and Oba) uses a static permittivity of 11.8 to 12.5 by axis.", "Only the nearest neighbours are listed, so longer bonds may be left out.", "The remaining notes are on the crystal's structure and ground state.", "The gap in r²SCAN+rVV10 is typically 20 to 30% too narrow, by our tests."], "caution": "Some of these results are doubtful; see the notes after them.", "structure": {"cell": {"a": 4.155, "c": 6.82}, "sites": [["In", "2b", "1/3", "2/3", 0], ["P", "2b", "1/3", "2/3", 0.3745]], "relaxed_in": "r²SCAN+rVV10", "starting_structure": "a calculated one from the Open Quantum Materials Database"}, "values": {"host_band_gap_eV": 1.48, "stable_charges": [1, 0], "transition_levels": [{"charges": "+1/0", "above_valence_band_eV": 1.47, "below_conduction_band_eV": 0.01, "kind": "shallow donor"}], "formation_energy_with_fermi_level_at_valence_band_top_eV": {"+1": -0.7, "0": 0.77, "-1": 2.86}, "formation_energy_with_fermi_level_in_mid_gap_eV": 0.04, "growth_for_these_energies": {"favours_the_defect": "most", "chemical_potentials_from_elements_at_0_K_eV": {"Sn": -0.06, "In": -0.63}, "in_equilibrium_with": ["solid SnP from our own calculations"]}}, "ground_state": {"method": "r²SCAN+rVV10", "program": "our DFT code", "energy_above_hull_meV_per_atom": 0, "magnetic_order": "none"}, "notes_on_the_results": {"notes": ["Aligned by the mean electrostatic potential, HSE06's valence-band top lies 0.22 eV below r²SCAN+rVV10's, and its conduction-band bottom 0.12 eV above r²SCAN+rVV10's, whose gap is 1.13 eV with the supercell's settings. Unless it is said below, a deep level stays put while those edges move, so its depth changes by that edge's shift.", "The level (+1/0) is shallow: no deeper state of its electron was found by a search that began in PBEsol, and a hydrogen-like model with a calculated band mass of 0.1 free-electron masses binds it by under 0.01 eV. No negative state was found to be stable in the gap (though the crossing (+1/−1) lies only 0.30 eV inside the conduction band).", "At a charge of +1, it has 4 P at 2.52 Å, where In had 4 P at 2.55 Å.", "At a charge of −1 it or the atoms near it can rearrange, but the best such structure that was found misses being stable by 0.62 eV where it comes nearest: it has 4 P at 2.64 to 3.18 Å, where In had 4 P at 2.55 Å, and lies 0.4 Å off the site, and one P atom has moved 1.0 Å away from the defect's site.", "With the Fermi level less than 0.70 eV above the valence-band top its energy is below zero, so it would form until it had pushed the Fermi level back.", "Another form of this crystal is 5 meV per atom lower, so this one may be unstable to a distortion that this supercell can't hold."]}, "run_times": {"this_property": ["Our DFT code, r²SCAN single point, 2 runs (4 atoms): 5 s (144 k-points) and 6 s (486 k-points) on 4 vCPUs (AMD EPYC).", "Our DFT code, r²SCAN single point with band energies, 3 runs (4 atoms): from 6 s (245 k-points, bands at 4 k-points) to 9 s (144 k-points, bands at 3 k-points) on 4 vCPUs, summing to 23 s.", "Our DFT code, HSE06 single point (4 atoms, 196 k-points): 13 s on 16 vCPUs (AMD EPYC).", "Our DFT code, r²SCAN DFPT Γ-point phonons, permittivity and Born charges with their ground state (4 atoms, 320 k-points, 847-point k-mesh for the density and further k-points of its own for the field's response): 73 s on 4 vCPUs (AMD EPYC).", "pydefect, finite-size charge corrections, 16 runs: 2 to 3 s each on 4 vCPUs (AMD EPYC), summing to 39 s.", "Its runs, timed or not, include those on the perfect crystal, and any on an element, but not those behind its hull of competing phases."]}}